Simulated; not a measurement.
{"formula": "K2TiF6", "space_group": "P6_3mc", "property": "relaxed structure and formation energy", "method": {"name": "r²SCAN", "program": "dft", "known_error": "On oxides and halides in our tests, it missed measured formation enthalpies by 0.07 eV per atom and volumes by 1% on average. Its competing phases and elements may have used one too. Put on one zero, their energies agreed within 0.13 meV per atom in nine of ten, but about one magnetic run in fifty ended in another state."}, "notes": ["A learned potential took the relaxation's first steps, and DFT finished it. No distortion of lower symmetry was looked for, except any that an order of spins or orbitals brings, so the crystal may be unstable against one.", "The hull is built from a list of measured and predicted phases of these elements, in the same method. Most of those were relaxed by a learned potential and then loosely by DFT, which in a few left the potential's cell as it was.", "In our tests the cohesive energies of 22 transition metals missed by 0.4 eV per atom on average, and a compound carries its elements' errors in proportion.", "A label such as K1 counts that element's sites, in the structure's order.", "The formation energy is relative to bcc K, ω-Ti (lower in r²SCAN than its usual form) and F₂ molecules.", "The gap of a halide in r²SCAN is typically 25 to 35% too narrow, by our tests."], "values": {"formation_energy_eV_per_atom": -3.522, "energy_above_hull_meV_per_atom": 11, "cohesive_energy_eV_per_atom": 4.82, "band_gap_eV": 5.54, "gap_is_direct": true, "least_direct_gap_eV": 5.54, "density_g_per_cm3": 2.98, "volume_Å3_per_atom": 14.88, "magnetic_order": "none", "dimensions_of_bonding": 3, "is_polar": true, "nearest_neighbours_Å": {"Ti–F": 1.87, "K–F": 2.77}, "neighbours": {"K1": "12 F (3 at 2.77, 6 at 2.92 and 3 at 3.05 Å) [KF₁₂ cuboctahedron]", "K2": "12 F (3 at 2.83 and 9 at 2.89 Å) [KF₁₂ anticuboctahedron]", "Ti": "6 F at 1.87 Å [TiF₆ octahedron]", "F1": "1 Ti at 1.87 Å and 4 K (1 at 2.77, 2 at 2.89 and 1 at 3.05 Å)", "F2": "1 Ti at 1.87 Å and 4 K (1 at 2.83, 1 at 2.89 and 2 at 2.92 Å)"}, "shortest_distances_of_other_pairs_Å": {"K–Ti": 3.5, "K–K": 3.94}, "lowest_mixture_of_other_formulas": [{"formula": "K3TiF7", "space_group": "P4/mbm", "share_of_atoms": 0.611, "formation_energy_eV_per_atom": -3.404, "structure_is_by_analogy": true}, {"formula": "KTiF5", "space_group": "P2_12_12_1", "share_of_atoms": 0.389, "formation_energy_eV_per_atom": -3.588, "structure_is_by_analogy": true}], "energy_above_that_mixture_meV_per_atom": -47}, "measured": ["Measured on K2TiF6 (trigonal, P-3m1): density 3.012 g/cm³.", "Measured on K2TiF6 (P-3m1): density 3.012 g/cm³ (relative density).", "Measured on K2TiF6 (trigonal, P-3m1): density 3.012 g/cm³ (288 K).", "Measured on K2TiF6 (P-3m1): volume 14.63 Å³/atom (diffraction)."], "structure": {"cell": {"a": 5.784, "c": 9.248}, "sites": [["K", "2a", 0, 0, 0], ["K", "2b", "1/3", "2/3", 0.2263], ["Ti", "2b", "1/3", "2/3", 0.8389], ["F", "6c", 0.1758, 0.8242, 0.731], ["F", "6c", 0.4837, 0.5163, 0.9595]], "relaxed_in": "r²SCAN", "before_relaxation": {"source": "a calculated one from the Materials Cloud three-dimensional crystals database, as copied in the data set Massive Atomic Diversity", "space_group": "P6_3mc", "cell": {"a": 5.809, "c": 9.314}, "sites": [["K", "2a", 0, 0, 0], ["K", "2b", "1/3", "2/3", 0.2242], ["Ti", "2b", "1/3", "2/3", 0.835], ["F", "6c", 0.1767, 0.8233, 0.7273], ["F", "6c", 0.4831, 0.5169, 0.9546]]}}, "notes_on_the_results": {"notes": ["The crystal lies 11 meV per atom above another structure of this formula, a measured one (COD 2310962) in space group P-3m1. That structure has a formation energy of −3.534 eV per atom and 14.4 Å³ per atom, and is listed with 9 atoms in its primitive cell. On its own mesh of k-points, that structure's gap is 5.5 eV in r²SCAN.", "No moments survive from a start with parallel spins.", "The band gap is direct, at Γ."]}, "run_times": {"relaxation_and_ground_state": ["r²SCAN single point, 2 runs (18 atoms): 21 s (48 k-points, spin-polarised) and 27 s (196 k-points) on 4 vCPUs (AMD EPYC).", "r²SCAN relaxation (18 atoms, 48 k-points, 5 steps): 21 s on 4 vCPUs (AMD EPYC).", "r²SCAN single point with band energies (18 atoms, 48 k-points, bands at 48 k-points): 16 s on 16 vCPUs (AMD EPYC).", "r²SCAN single point with band energies (18 atoms, 48 k-points, bands at 18 k-points): 21 s on 4 vCPUs (AMD EPYC).", "Together these used 10 vCPU-minutes."]}}